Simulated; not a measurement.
{"formula": "La4IrPtAu2", "space_group": "P2/m", "property": "surface energy and work function", "of": {"face": "(0 0 1)", "terminations": ["2 La, with IrPt at 1.61 Å beneath it as cut", "2 Au, with 2 La at 1.97 Å beneath it as cut"]}, "method": {"name": "r²SCAN on a slab", "program": "dft", "known_error": "In our r²SCAN tests, work functions were 0.2 eV too low on average and up to 0.7 (37 faces of 16 crystals), and five elements' mean surface energies within 21% of measurement; compounds' are untested."}, "notes": ["The surface stress is rough: in our test on one face of a metal, it went from 0.8 to 1.9 N/m with the mesh and the thickness.", "The cut breaks 19.0 La–Au (3.13 to 3.19 Å) bonds per nm², for the two new faces together.", "The slab's two sides differ, so its energy and stress are their means, and any pair of numbers is in the order of the terminations.", "The slab is bare and stoichiometric. A learned potential (PET-OMat) chose its cut and starting positions, from which r²SCAN relaxed it, with its middle held. A reconstruction may have been missed, and no other thickness was tried.", "The values leave out spin–orbit coupling."], "values": {"mean_surface_energy_J_per_m2": 0.86, "work_function_eV": [2.75, 4.15], "mean_tensile_surface_stress_averaged_over_directions_N_per_m": 0.3, "outer_atoms_move_out_from_slab_middle_A": [{"La": -0.11}, {"Au": -0.06}]}, "structure": {"cell": {"a": 7.391, "b": 4.272, "c": 7.576, "beta": 109}, "sites": [["La", "2m", 0.2508, 0, 0.7741], ["La", "2n", 0.2348, 0.5, 0.2235], ["Ir", "1a", 0, 0, 0], ["Pt", "1e", 0.5, 0.5, 0], ["Au", "1f", 0, 0.5, 0.5], ["Au", "1g", 0.5, 0, 0.5]], "relaxed_in": "r²SCAN", "starting_structure": "a calculated one from the Alexandria database", "slab": {"atoms": 16, "thickness_A": 14.3, "surface_cell": {"a": 4.27, "b": 7.39, "gamma": 90.0}}}, "ground_state": {"method": "r²SCAN", "program": "dft", "energy_above_hull_meV_per_atom": 32, "magnetic_order": "none"}, "notes_on_the_results": {"notes": ["Another cut of this face gives 0.8 J/m².", "Another cut of this face gives 0.8 J/m², as the mean of its two sides."]}, "run_times": {"this_property": ["The learned potential PET-OMat, first guess at the structure, which DFT may not use (8 atoms): 13 s on 4 vCPUs (AMD EPYC).", "The learned potential PET-OMat, screening and relaxations of candidate slabs, 3 runs (at most 112 atoms): from 31 s (1 face) to 2.4 min (13 faces) on 16 vCPUs, summing to 3.6 min.", "r²SCAN relaxation in a fixed cell, 5 runs (cell with vacuum): from 46 s (16 atoms, 45 k-points, 4 steps) to 1.9 min (24 atoms, 45 k-points, 4 steps) on 16 vCPUs (Intel Xeon), summing to 7.4 min.", "r²SCAN single point, 9 runs: from 16 s (8 atoms, 1,001 k-points) to 2.0 min (24 atoms, 91 k-points, cell with vacuum) on 16 vCPUs, summing to 7.7 min.", "Together these used 5.0 vCPU-hours.", "These runs were for 5 cuts of its faces together."]}}